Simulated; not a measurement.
{"formula": "YPaSe4", "space_group": "C2/m", "property": "effective masses", "method": {"name": "r²SCAN+rVV10 without spin–orbit coupling or phonons, as the bare bands' conductivity masses, averaged over each edge's carriers at 300 K", "program": "The DFT code and BoltzTraP2 26.3.1"}, "notes": ["The layers lie in the bc plane.", "A carrier's mass is the harmonic mean over directions.", "The distance to the next band is the least at one k-point, among the states within 0.1 eV of the edge.", "Values are capped at 50 mₑ. A heavier mass is only rough, and the interpolation's noise can make it far too light.", "In reality an actinide's 5f bands are much changed by spin–orbit coupling and by correlation, which are left out, so the figures for any edge that is made of them are only a rough guide.", "Coordinates of k are in the reciprocal axes of the conventional cell.", "The remaining notes are on the crystal's structure and ground state.", "Few compounds of Pa have been made, so a missing competing phase is likelier than usual.", "The gap in r²SCAN+rVV10 is typically 20 to 30% too narrow, by our tests.", "With spin–orbit coupling a gap in r²SCAN+rVV10 is usually too narrow, so it needn't be nearer the real one than the gap without."], "caution": "Some of these results are doubtful; see the notes after them.", "structure": {"cell": {"a": 14.247, "b": 4.159, "c": 7.065, "beta": 120.23}, "sites": [["Y", "2a", 0, 0, 0], ["Pa", "2d", 0, 0.5, 0.5], ["Se", "4i", 0.1242, 0, 0.7816], ["Se", "4i", 0.3779, 0, 0.6989]], "relaxed_in": "r²SCAN+rVV10", "starting_structure": "a calculated one from the Alexandria database"}, "values": {"electron_mass_mₑ": 6.3, "electron_masses_by_direction_mₑ": {"along b": 2.9, "at 2° from c": 7.9, "at 2° from the normal to the bc plane": "over 50"}, "electron_mass_within_layers_mₑ": 4.3, "electron_density_of_states_mass_mₑ": 11, "effective_density_of_conduction_states_at_300_K_per_cm3": 8.7e+20, "conduction_bottom_at": "zone-boundary point k = (1, 0, −0.5)", "distance_to_the_next_conduction_band_eV": 0.0, "hole_mass_mₑ": 0.67, "hole_masses_by_direction_mₑ": {"at 5° from the normal to the ab plane": 0.41, "along b": 0.64, "at 5° from a": 2.0}, "hole_mass_within_layers_mₑ": 0.6, "hole_density_of_states_mass_mₑ": 0.79, "effective_density_of_valence_states_at_300_K_per_cm3": 1.8e+19, "valence_top_at": "zone-boundary point k = (1, 0, −0.5)", "distance_to_the_next_valence_band_eV": 0.69}, "ground_state": {"method": "r²SCAN+rVV10", "program": "dft", "energy_above_hull_meV_per_atom": 25, "magnetic_order": "none"}, "notes_on_the_results": {"notes": ["Electrons, whose edge lies at the zone-boundary point k = (1, 0, −0.5): 2.94 mₑ along b, 7.87 at 2° from c and 100 at 2° from the normal to the bc plane, with a harmonic mean of 6.29. Within the layers the mass runs from 2.94 mₑ along b to 7.87 along c, with a harmonic mean of 4.28. Their density-of-states mass, with all bands and valleys, is 10.6 mₑ. At the edge's own wavevector, the next band lies 0.18 eV higher. Among the states within 0.1 eV of the edge, that vertical distance falls to zero.", "HSE06 puts the conduction bottom at zone-boundary point k = (0.5, 0.5, 0), so the electrons' masses may differ from these.", "The remaining notes are on the crystal's structure and ground state.", "The crystal lies 25 meV per atom above another structure of this formula, one from our own calculations in space group P-1."], "on_the_method": {"known_error": "We have no test on bands as narrow as its electrons', whose masses depend strongly on the functional, and whose real carriers often hop as small polarons."}}, "run_times": {"this_property": ["r²SCAN+rVV10 single point with band energies, 2 runs (6 atoms, 48 k-points): 7 s (bands at 1 k-point) and 11 s (bands at 85 k-points) on 4 vCPUs.", "r²SCAN+rVV10 single point with band energies, 4 runs (6 atoms, 48 k-points): from 8 s (bands at 273 k-points) to 20 s (bands at 320 k-points) on 16 vCPUs, summing to 45 s.", "BoltzTraP2, band interpolation and Boltzmann transport (6 atoms, 7 bands, 588 irreducible k-points): 9 s on 4 vCPUs (AMD EPYC).", "Together these used 14 vCPU-minutes."]}}